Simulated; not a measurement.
{"formula": "Ho2ZrS5", "space_group": "Pnma", "property": "large polarons", "method": {"name": "r²SCAN, by Fröhlich's model and Feynman's solution of it, from the band masses, the Born charges and the vibrations at Γ", "program": "our DFT code", "known_error": "In our tests on six simple semiconductors and halides, the electrons' coupling lay within 20% of the value that follows from measurements in five (listed by Devreese, arXiv:cond-mat/0004497) and was half of it in CuCl (whose measured phonon we took from memory), and holes, edges of d or f bands and compounds of Pb, Bi or Po weren't tested; none of those tests used our PAW files with 4f in the core."}, "notes": ["With 4f held in the core, the band edges are those of the other electrons, and the real crystal may have a 4f level between them.", "Masses are in electron masses, at the polar phonons' energy from each band edge, and α is the Fröhlich coupling. The model leaves out short-range forces, which can trap a carrier whatever its α.", "The remaining notes are on the crystal's structure and ground state.", "Ho is calculated as trivalent, with its 4f electrons held in the core, so their moment and levels are left out. Its PAW file is pslibrary's, regenerated with an added f projector that was set by agreement with VASP.", "The gap in r²SCAN is typically 20 to 30% too narrow, by our tests."], "values": {"electron_frohlich_coupling": 1.19, "electron_polaron_binding_meV": 44, "electron_polaron_mass_m_e": 1.0, "hole_frohlich_coupling": 0.991, "hole_polaron_binding_meV": 37, "hole_polaron_mass_m_e": 0.75, "mean_longitudinal_polar_phonon_meV": 36}, "structure": {"cell": {"a": 11.565, "b": 7.702, "c": 7.233}, "sites": [["Ho", "8d", 0.1794, 0.0028, 0.0189], ["Zr", "4c", 0.4943, 0.25, 0.078], ["S", "4c", 0.2086, 0.25, 0.3068], ["S", "4c", 0.3184, 0.25, 0.8291], ["S", "4c", 0.4974, 0.25, 0.4502], ["S", "8d", 0.0962, 0.0369, 0.6596]], "relaxed_in": "r²SCAN", "starting_structure": "a calculated one from the Materials Project"}, "ground_state": {"method": "r²SCAN", "program": "our DFT code", "energy_above_hull_meV_per_atom": 0, "magnetic_order_without_4f_moments": "none"}, "notes_on_the_results": {"notes": ["ε∞ is 8.28 and ε₀ is 18.3, and 1/ε∞ − 1/ε₀, as a mean over directions, is 0.0662. The longitudinal polar modes that screen most lie between 29 and 45 meV.", "Electrons, at Γ: the conductivity mass is 0.81, and α uses ⟨√m⟩² = 0.85. Summed over the polar modes, α is 1.19, and with a mean phonon of 36 meV the length √(ħ/2mω) is 11.1 Å. The polaron is bound by 44.1 meV, and its mass is 1.0. With the band's anisotropy, the coupling adds to the polaron's mass, to first order, as α = 1.32 would in a round band. By direction and band, the masses run from about 0.47 to 1.6 or more, so one mass stands for them only roughly.", "Holes, at Γ: the conductivity mass is 0.62, and α uses ⟨√m⟩² = 0.59. Summed over the polar modes, α is 0.99, and with a mean phonon of 37 meV the length √(ħ/2mω) is 13.3 Å. The polaron is bound by 36.6 meV, and its mass is 0.75.", "Each band within 0.12 eV of an edge is calculated out to 0.4 Å⁻¹ from it, and interpolated smoothly between the calculated directions. The conductivity mass is from the carriers' mean squared speed in those bands, by Boltzmann's weights. Their kT is set to two fifths of the phonons' energy, so that a parabolic band's current would be carried at that energy.", "For the coupling and the range of masses, a band is taken as a parabola in each direction, which understates α and the polaron's mass where it flattens further out. Where it doesn't reach the phonons' energy, the parabola is fitted where it comes nearest to that, and is rough. In the coupling, a split-off band counts by its Boltzmann factor at 300 K, or is left out if it's over 0.04 eV away and flat in some direction. A polaron's mass is the conductivity mass times the factor that Feynman's whole solution gives for the ellipsoid that best fits its band."]}, "run_times": {"this_property": ["Our DFT code, r²SCAN DFPT Γ-point phonons, permittivity and Born charges with their ground state (32 atoms, 24 k-points, 144-point k-mesh for the field's response in a reduced basis): 29 min on 16 vCPUs (Intel Xeon).", "Our DFT code, r²SCAN single point with band energies (32 atoms, 18 k-points, bands at 56 k-points): 58 s on 16 vCPUs (Intel Xeon).", "Together these used 8.1 vCPU-hours."]}}